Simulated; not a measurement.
{"formula": "BiMgZnO4", "space_group": "Imma", "property": "Bader charges", "method": {"name": "r²SCAN, with Bader's analysis of the density", "program": "our DFT code", "known_error": "In our tests on over 100 crystals, our DFT code's and VASP's mean charges of an element differed by 0.01 e in the median, and by about 0.3 e at most, in perchlorates, where our DFT code's match a calculation with all the electrons."}, "notes": ["Sites are numbered by element in the order of the structure's list, and are given only where an element's atoms differ by 0.05 e or more.", "A Bader charge is not an oxidation state: in a salt it's usually smaller, and in an alloy it also counts how the atoms share the space.", "Our own script averages the atoms' charges, and gives any maximum of the density on a bond between two like atoms of a non-metal or metalloid to those atoms.", "The values leave out spin–orbit coupling.", "The remaining notes are on the crystal's structure and ground state.", "The gap of an oxide of Zn, Cd, In or tetravalent Sn in r²SCAN is often half the real one.", "r²SCAN can choose the wrong magnetic order, or give one to a crystal that really has none."], "caution": "The crystal's structure or ground state is in some doubt; see the notes after the results.", "structure": {"cell": {"a": 6.204, "b": 6.528, "c": 8.766}, "sites": [["Bi", "4a", 0, 0, 0], ["Mg", "4c", 0.25, 0.25, 0.25], ["Zn", "4e", 0, 0.25, 0.6345], ["O", "8h", 0, 0.0213, 0.2503], ["O", "8i", 0.2487, 0.25, 0.0103]], "relaxed_in": "r²SCAN", "starting_structure": "a calculated one from the Alexandria database"}, "values": {"mean_charges_e": {"Bi": 2.14, "Mg": 1.75, "Zn": 1.32, "O": -1.3}, "charges_of_unlike_sites_e": {"O1": -1.33, "O2": -1.27}, "mean_basin_volumes_Å3": {"Bi": 14.7, "Mg": 4.7, "Zn": 11.8, "O": 14.4}}, "ground_state": {"method": "r²SCAN", "program": "our DFT code", "energy_above_hull_meV_per_atom": 128, "magnetic_order": "antiferromagnetic"}, "notes_on_the_results": {"notes": ["The remaining notes are on the crystal's structure and ground state.", "By the formula's charges, its Bi has a partly filled s shell, so in the real crystal those ions may split into two valences, and have no moments. In our tests the lowest forms of BaBiO₃, SrBiO₃ and BiO₂ had two Bi sites and no moments."]}, "run_times": {"this_property": ["Our DFT code, r²SCAN single point with Bader charges (28 atoms, 256 k-points, spin-polarised): 47 s on 16 vCPUs (AMD EPYC)."]}}